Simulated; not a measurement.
{"series": "on α-cristobalite SiO₂(101) with 4.9 single silanols per nm²: first HfL₄ binds at O–H and loses L as HL; and in this step H₂ replaces the grafted group's L with H, releasing HL", "what_changes": "the ligand L", "about": "These values are gathered from the members' own records, and the series may have further members that aren't given here. A pair of members is compared in the methods that have both. The methods disagree on it if two put it in opposite orders, each by more than any stated margin, and it's otherwise too close to tell if one is within that margin. Signs are counted likewise. A percentage is null where the mean size is within the margin. Agreement between methods doesn't show that they're right.", "quantities": [{"quantity": "the barrier from the lowest earlier minimum on the surface to the saddle, in eV", "methods_and_checks": ["Plane-wave PAW DFT on slabs in the DFT code, with no zero-point terms. A learned potential proposed the structures, r²SCAN+rVV10 converged them, and any other method is a single point on those. This sort of step missed our check against measurements. Against 4 measured apparent activation energies, of silanes with silica's OH and of water with Al–CH₃, with zero-point terms added, r²SCAN+rVV10 was off by 0.27 eV on average (31% of their mean size), and too low in 2. On the same structures the error was 0.26 eV (30%) in HSE06-D3(BJ), 0.28 eV (33%) in rev-vdW-DF2, 0.48 eV (56%) in RPBE. Of 5 differences over 0.3 eV between those cases, r²SCAN+rVV10 had the right sign in 3, and was off by 0.45 eV (55%) on average. One reference was measured in supercritical CO₂, and one is our slope through two measured rates. No barrier of a metal precursor, or on a nitride, was checked. As a rough test of energies, one molecule's ligand exchanges in r²SCAN+rVV10 released this share of a whole cycle's measured heat, which includes the film's condensation: 72% for Al₂O₃. RPBE has no dispersion term, so can put a state that dispersion binds, as it does a large adsorbed molecule, far too high. The methods' agreement is therefore also counted without it."], "members": [{"member": "Cl", "r²SCAN+rVV10": 1.65, "HSE06-D3(BJ)": 1.66, "rev-vdW-DF2": 1.63, "RPBE": 1.71, "ωB97M-V": 1.86}, {"member": "NEtMe", "note": "Its own record lists a doubt.", "r²SCAN+rVV10": 1.03, "HSE06-D3(BJ)": 1.07, "rev-vdW-DF2": 1.1, "RPBE": 1.1, "ωB97M-V": 1.14}], "agreement": {"margin": 0.03, "all methods but RPBE": {"on_each_member's_sign": {"agree": 2, "disagree": 0}, "on_each_pair's_order": {"agree": 1, "disagree": 0}}, "all methods": {"on_each_member's_sign": {"agree": 2, "disagree": 0}, "on_each_pair's_order": {"agree": 1, "disagree": 0}}, "HSE06-D3(BJ) against r²SCAN+rVV10": {"on_each_member's_sign": {"agree": 2, "disagree": 0}, "on_each_pair's_order": {"agree": 1, "disagree": 0}, "mean_difference": 0.025, "mean_absolute_difference_as_percent_of_the_mean_size": 1.9, "mean_absolute_difference_in_changes_between_members_as_percent_of_their_mean_size": 4.8}, "rev-vdW-DF2 against r²SCAN+rVV10": {"on_each_member's_sign": {"agree": 2, "disagree": 0}, "on_each_pair's_order": {"agree": 1, "disagree": 0}, "mean_difference": 0.025, "mean_absolute_difference_as_percent_of_the_mean_size": 3.4, "mean_absolute_difference_in_changes_between_members_as_percent_of_their_mean_size": 14.5}, "ωB97M-V against r²SCAN+rVV10": {"on_each_member's_sign": {"agree": 2, "disagree": 0}, "on_each_pair's_order": {"agree": 1, "disagree": 0}, "mean_difference": 0.16, "mean_absolute_difference_as_percent_of_the_mean_size": 11.9, "mean_absolute_difference_in_changes_between_members_as_percent_of_their_mean_size": 16.1}, "RPBE against r²SCAN+rVV10": {"on_each_member's_sign": {"agree": 2, "disagree": 0}, "on_each_pair's_order": {"agree": 1, "disagree": 0}, "mean_difference": 0.065, "mean_absolute_difference_as_percent_of_the_mean_size": 4.9, "mean_absolute_difference_in_changes_between_members_as_percent_of_their_mean_size": 1.6}}}, {"quantity": "the largest rise on the whole way from the reactants to the products, any desorption included, in eV", "methods_and_checks": ["Plane-wave PAW DFT on slabs in the DFT code, with no zero-point terms. A learned potential proposed the structures, r²SCAN+rVV10 converged them, and any other method is a single point on those. This sort of step missed our check against measurements. Against 4 measured apparent activation energies, of silanes with silica's OH and of water with Al–CH₃, with zero-point terms added, r²SCAN+rVV10 was off by 0.27 eV on average (31% of their mean size), and too low in 2. On the same structures the error was 0.26 eV (30%) in HSE06-D3(BJ), 0.28 eV (33%) in rev-vdW-DF2, 0.48 eV (56%) in RPBE. Of 5 differences over 0.3 eV between those cases, r²SCAN+rVV10 had the right sign in 3, and was off by 0.45 eV (55%) on average. One reference was measured in supercritical CO₂, and one is our slope through two measured rates. No barrier of a metal precursor, or on a nitride, was checked. As a rough test of energies, one molecule's ligand exchanges in r²SCAN+rVV10 released this share of a whole cycle's measured heat, which includes the film's condensation: 72% for Al₂O₃. RPBE has no dispersion term, so can put a state that dispersion binds, as it does a large adsorbed molecule, far too high. The methods' agreement is therefore also counted without it."], "members": [{"member": "Cl", "r²SCAN+rVV10": 2.06, "HSE06-D3(BJ)": 1.96, "rev-vdW-DF2": 1.97, "RPBE": 1.72, "ωB97M-V": 1.95}, {"member": "NEtMe", "note": "Its own record lists a doubt.", "r²SCAN+rVV10": 1.19, "HSE06-D3(BJ)": 1.07, "rev-vdW-DF2": 1.15, "RPBE": 1.13, "ωB97M-V": 1.16}], "agreement": {"margin": 0.03, "all methods but RPBE": {"on_each_member's_sign": {"agree": 2, "disagree": 0}, "on_each_pair's_order": {"agree": 1, "disagree": 0}}, "all methods": {"on_each_member's_sign": {"agree": 2, "disagree": 0}, "on_each_pair's_order": {"agree": 1, "disagree": 0}}, "HSE06-D3(BJ) against r²SCAN+rVV10": {"on_each_member's_sign": {"agree": 2, "disagree": 0}, "on_each_pair's_order": {"agree": 1, "disagree": 0}, "mean_difference": -0.11, "mean_absolute_difference_as_percent_of_the_mean_size": 6.8, "mean_absolute_difference_in_changes_between_members_as_percent_of_their_mean_size": 2.3}, "rev-vdW-DF2 against r²SCAN+rVV10": {"on_each_member's_sign": {"agree": 2, "disagree": 0}, "on_each_pair's_order": {"agree": 1, "disagree": 0}, "mean_difference": -0.065, "mean_absolute_difference_as_percent_of_the_mean_size": 4.0, "mean_absolute_difference_in_changes_between_members_as_percent_of_their_mean_size": 5.7}, "ωB97M-V against r²SCAN+rVV10": {"on_each_member's_sign": {"agree": 2, "disagree": 0}, "on_each_pair's_order": {"agree": 1, "disagree": 0}, "mean_difference": -0.07, "mean_absolute_difference_as_percent_of_the_mean_size": 4.3, "mean_absolute_difference_in_changes_between_members_as_percent_of_their_mean_size": 9.2}, "RPBE against r²SCAN+rVV10": {"on_each_member's_sign": {"agree": 2, "disagree": 0}, "on_each_pair's_order": {"agree": 1, "disagree": 0}, "mean_difference": -0.2, "mean_absolute_difference_as_percent_of_the_mean_size": 12.3, "mean_absolute_difference_in_changes_between_members_as_percent_of_their_mean_size": 32.2}}}, {"quantity": "the saddle's energy from the gas, in eV", "methods_and_checks": ["Plane-wave PAW DFT on slabs in the DFT code, with no zero-point terms. A learned potential proposed the structures, r²SCAN+rVV10 converged them, and any other method is a single point on those. This sort of step missed our check against measurements. Against 4 measured apparent activation energies, of silanes with silica's OH and of water with Al–CH₃, with zero-point terms added, r²SCAN+rVV10 was off by 0.27 eV on average (31% of their mean size), and too low in 2. On the same structures the error was 0.26 eV (30%) in HSE06-D3(BJ), 0.28 eV (33%) in rev-vdW-DF2, 0.48 eV (56%) in RPBE. Of 5 differences over 0.3 eV between those cases, r²SCAN+rVV10 had the right sign in 3, and was off by 0.45 eV (55%) on average. One reference was measured in supercritical CO₂, and one is our slope through two measured rates. No barrier of a metal precursor, or on a nitride, was checked. As a rough test of energies, one molecule's ligand exchanges in r²SCAN+rVV10 released this share of a whole cycle's measured heat, which includes the film's condensation: 72% for Al₂O₃. RPBE has no dispersion term, so can put a state that dispersion binds, as it does a large adsorbed molecule, far too high. The methods' agreement is therefore also counted without it."], "members": [{"member": "Cl", "r²SCAN+rVV10": 1.58, "HSE06-D3(BJ)": 1.56, "rev-vdW-DF2": 1.55, "RPBE": 1.72, "ωB97M-V": 1.77}, {"member": "NEtMe", "note": "Its own record lists a doubt.", "r²SCAN+rVV10": 0.94, "HSE06-D3(BJ)": 0.96, "rev-vdW-DF2": 1.0, "RPBE": 1.13, "ωB97M-V": 1.04}], "agreement": {"margin": 0.03, "all methods but RPBE": {"on_each_member's_sign": {"agree": 2, "disagree": 0}, "on_each_pair's_order": {"agree": 1, "disagree": 0}}, "all methods": {"on_each_member's_sign": {"agree": 2, "disagree": 0}, "on_each_pair's_order": {"agree": 1, "disagree": 0}}, "HSE06-D3(BJ) against r²SCAN+rVV10": {"on_each_member's_sign": {"agree": 2, "disagree": 0}, "on_each_pair's_order": {"agree": 1, "disagree": 0}, "mean_difference": 0.0, "mean_absolute_difference_as_percent_of_the_mean_size": 1.6, "mean_absolute_difference_in_changes_between_members_as_percent_of_their_mean_size": 6.3}, "rev-vdW-DF2 against r²SCAN+rVV10": {"on_each_member's_sign": {"agree": 2, "disagree": 0}, "on_each_pair's_order": {"agree": 1, "disagree": 0}, "mean_difference": 0.015, "mean_absolute_difference_as_percent_of_the_mean_size": 3.6, "mean_absolute_difference_in_changes_between_members_as_percent_of_their_mean_size": 14.1}, "ωB97M-V against r²SCAN+rVV10": {"on_each_member's_sign": {"agree": 2, "disagree": 0}, "on_each_pair's_order": {"agree": 1, "disagree": 0}, "mean_difference": 0.145, "mean_absolute_difference_as_percent_of_the_mean_size": 11.5, "mean_absolute_difference_in_changes_between_members_as_percent_of_their_mean_size": 14.1}, "RPBE against r²SCAN+rVV10": {"on_each_member's_sign": {"agree": 2, "disagree": 0}, "on_each_pair's_order": {"agree": 1, "disagree": 0}, "mean_difference": 0.165, "mean_absolute_difference_as_percent_of_the_mean_size": 13.1, "mean_absolute_difference_in_changes_between_members_as_percent_of_their_mean_size": 7.8}}}, {"quantity": "the adsorption energy, in eV", "methods_and_checks": ["Plane-wave PAW DFT on slabs in the DFT code, with no zero-point terms. A learned potential proposed the structures, r²SCAN+rVV10 converged them, and any other method is a single point on those. This sort of step missed our check against measurements. Against 4 measured apparent activation energies, of silanes with silica's OH and of water with Al–CH₃, with zero-point terms added, r²SCAN+rVV10 was off by 0.27 eV on average (31% of their mean size), and too low in 2. On the same structures the error was 0.26 eV (30%) in HSE06-D3(BJ), 0.28 eV (33%) in rev-vdW-DF2, 0.48 eV (56%) in RPBE. Of 5 differences over 0.3 eV between those cases, r²SCAN+rVV10 had the right sign in 3, and was off by 0.45 eV (55%) on average. One reference was measured in supercritical CO₂, and one is our slope through two measured rates. No barrier of a metal precursor, or on a nitride, was checked. As a rough test of energies, one molecule's ligand exchanges in r²SCAN+rVV10 released this share of a whole cycle's measured heat, which includes the film's condensation: 72% for Al₂O₃. RPBE has no dispersion term, so can put a state that dispersion binds, as it does a large adsorbed molecule, far too high. The methods' agreement is therefore also counted without it."], "members": [{"member": "Cl", "r²SCAN+rVV10": -0.07, "HSE06-D3(BJ)": -0.1, "rev-vdW-DF2": -0.08, "RPBE": 0.01, "ωB97M-V": -0.09}, {"member": "NEtMe", "note": "Its own record lists a doubt.", "r²SCAN+rVV10": -0.08, "HSE06-D3(BJ)": -0.11, "rev-vdW-DF2": -0.1, "RPBE": 0.03, "ωB97M-V": -0.1}], "agreement": {"margin": 0.03, "all methods but RPBE": {"on_each_member's_sign": {"agree": 2, "disagree": 0}, "on_each_pair's_order": {"agree": 0, "disagree": 0, "too_close_to_tell": 1}}, "all methods": {"on_each_member's_sign": {"agree": 0, "disagree": 0, "too_close_to_tell": 2}, "on_each_pair's_order": {"agree": 0, "disagree": 0, "too_close_to_tell": 1}}, "HSE06-D3(BJ) against r²SCAN+rVV10": {"on_each_member's_sign": {"agree": 2, "disagree": 0}, "on_each_pair's_order": {"agree": 0, "disagree": 0, "too_close_to_tell": 1}, "mean_difference": -0.03, "mean_absolute_difference_as_percent_of_the_mean_size": 40.0, "mean_absolute_difference_in_changes_between_members_as_percent_of_their_mean_size": null}, "rev-vdW-DF2 against r²SCAN+rVV10": {"on_each_member's_sign": {"agree": 2, "disagree": 0}, "on_each_pair's_order": {"agree": 0, "disagree": 0, "too_close_to_tell": 1}, "mean_difference": -0.015, "mean_absolute_difference_as_percent_of_the_mean_size": 20.0, "mean_absolute_difference_in_changes_between_members_as_percent_of_their_mean_size": null}, "ωB97M-V against r²SCAN+rVV10": {"on_each_member's_sign": {"agree": 2, "disagree": 0}, "on_each_pair's_order": {"agree": 0, "disagree": 0, "too_close_to_tell": 1}, "mean_difference": -0.02, "mean_absolute_difference_as_percent_of_the_mean_size": 26.7, "mean_absolute_difference_in_changes_between_members_as_percent_of_their_mean_size": null}, "RPBE against r²SCAN+rVV10": {"on_each_member's_sign": {"agree": 0, "disagree": 0, "too_close_to_tell": 2}, "on_each_pair's_order": {"agree": 0, "disagree": 0, "too_close_to_tell": 1}, "mean_difference": 0.095, "mean_absolute_difference_as_percent_of_the_mean_size": 126.7, "mean_absolute_difference_in_changes_between_members_as_percent_of_their_mean_size": null}}}, {"quantity": "the reaction energy, in eV", "methods_and_checks": ["Plane-wave PAW DFT on slabs in the DFT code, with no zero-point terms. A learned potential proposed the structures, r²SCAN+rVV10 converged them, and any other method is a single point on those. This sort of step missed our check against measurements. Against 4 measured apparent activation energies, of silanes with silica's OH and of water with Al–CH₃, with zero-point terms added, r²SCAN+rVV10 was off by 0.27 eV on average (31% of their mean size), and too low in 2. On the same structures the error was 0.26 eV (30%) in HSE06-D3(BJ), 0.28 eV (33%) in rev-vdW-DF2, 0.48 eV (56%) in RPBE. Of 5 differences over 0.3 eV between those cases, r²SCAN+rVV10 had the right sign in 3, and was off by 0.45 eV (55%) on average. One reference was measured in supercritical CO₂, and one is our slope through two measured rates. No barrier of a metal precursor, or on a nitride, was checked. As a rough test of energies, one molecule's ligand exchanges in r²SCAN+rVV10 released this share of a whole cycle's measured heat, which includes the film's condensation: 72% for Al₂O₃. RPBE has no dispersion term, so can put a state that dispersion binds, as it does a large adsorbed molecule, far too high. The methods' agreement is therefore also counted without it."], "members": [{"member": "Cl", "r²SCAN+rVV10": 1.98, "HSE06-D3(BJ)": 1.86, "rev-vdW-DF2": 1.89, "RPBE": 1.66, "ωB97M-V": 1.87}, {"member": "NEtMe", "note": "Its own record lists a doubt.", "r²SCAN+rVV10": 0.96, "HSE06-D3(BJ)": 0.82, "rev-vdW-DF2": 0.92, "RPBE": 0.06, "ωB97M-V": 0.92}], "agreement": {"margin": 0.03, "all methods but RPBE": {"on_each_member's_sign": {"agree": 2, "disagree": 0}, "on_each_pair's_order": {"agree": 1, "disagree": 0}}, "all methods": {"on_each_member's_sign": {"agree": 2, "disagree": 0}, "on_each_pair's_order": {"agree": 1, "disagree": 0}}, "HSE06-D3(BJ) against r²SCAN+rVV10": {"on_each_member's_sign": {"agree": 2, "disagree": 0}, "on_each_pair's_order": {"agree": 1, "disagree": 0}, "mean_difference": -0.13, "mean_absolute_difference_as_percent_of_the_mean_size": 8.8, "mean_absolute_difference_in_changes_between_members_as_percent_of_their_mean_size": 2.0}, "rev-vdW-DF2 against r²SCAN+rVV10": {"on_each_member's_sign": {"agree": 2, "disagree": 0}, "on_each_pair's_order": {"agree": 1, "disagree": 0}, "mean_difference": -0.065, "mean_absolute_difference_as_percent_of_the_mean_size": 4.4, "mean_absolute_difference_in_changes_between_members_as_percent_of_their_mean_size": 4.9}, "ωB97M-V against r²SCAN+rVV10": {"on_each_member's_sign": {"agree": 2, "disagree": 0}, "on_each_pair's_order": {"agree": 1, "disagree": 0}, "mean_difference": -0.075, "mean_absolute_difference_as_percent_of_the_mean_size": 5.1, "mean_absolute_difference_in_changes_between_members_as_percent_of_their_mean_size": 6.9}, "RPBE against r²SCAN+rVV10": {"on_each_member's_sign": {"agree": 2, "disagree": 0}, "on_each_pair's_order": {"agree": 1, "disagree": 0}, "mean_difference": -0.61, "mean_absolute_difference_as_percent_of_the_mean_size": 41.5, "mean_absolute_difference_in_changes_between_members_as_percent_of_their_mean_size": 56.9}}}]}